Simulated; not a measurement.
{"material": "amorphous SiO₂/largely crystalline HfO₂ with an oxide layer of 75% Ba and 25% Gd", "family": "dipole layers between amorphous silica and largely crystalline hafnia", "design": {"dopant": "Gd", "codopant": "Ba", "share": 75}, "added_cations_1e14_per_cm2": {"Ba": 5.44, "Gd": 1.81}, "method": "Learned potentials made this structure. NEP89 quenched the two films, and PET-MAD relaxed them, and then, with every mass set to 25 u, melted the middle of the stack at 5000 K, held it at 3200 K for 4.5 ps, cooled it to 1400 K in 9 ps and then to 100 K, and relaxed it. r²SCAN in VASP at 420 eV (PAW, Γ point, dipole correction) then relaxed it for up to 12 steps, towards 0.12 eV/Å. Atoms tagged 0 stayed where the potentials put them, and those tagged 2 moved as one body. A threshold shift is the vacuum step of a blank, which is the same stack with a layer of HfO₂, less this stack's. The learned potential is poor for open 4f shells, so it melted Y in place of Gd, and only the DFT relaxation tells the two apart. There Gd is trivalent, with its 4f electrons held in the core, so their levels are left out of the gap. Our DFT code has no PAW file of Eu, Gd or Yb with 4f in the core, so VASP calculated these cells. The undoped ones are our DFT code's.", "check_against_measurements": "This method missed its check: for six elements, differences between mean shifts were 0.32 V off, where 0.25 was allowed and predicting no change gives 0.44. That supports a large change's direction, and not its size. The other quantities are unchecked. No measured shift was compared for Ba. Measured with Gd alone, in other stacks: about −0.35 V from a cap of unknown dose, though +0.11 V without the gate's silicon overlayer (Caraveo-Frescas et al., Applied Physics Letters, 2012).", "limits": "There is no silicon channel, gate metal or fixed charge, and the layer was put at the interface by hand. The potentials have no explicit long-range electrostatics. PET-MAD's energies favour large dipoles more than r²SCAN's do, so it probably exaggerates differences between layers. The slab's free faces can set its gap. The melt's height is fixed by an assumed volume for each oxide, which the added thickness mostly repeats.", "note": "This is one small glass. Its step scatters from glass to glass by 0.6 to 1.2 V, depending on the layer, so only the mean of many is a prediction. A state's shares are of its weight inside VASP's PAW spheres, and another division would give other shares.", "zero_of_the_shifts": "The blank only adds HfO₂ to HfO₂, which should shift nothing, yet its vacuum step lies 0.26 ± 0.05 V from that of the stack with no layer, for an unknown cause. So the zero of these shifts is unsure by about that much, and those from the blank were mostly more negative than the measured ones.", "threshold_shift_of_all_cells_V": {"mean": -1.005, "standard_error": 0.079, "cells": 126, "mean_from_the_stack_with_no_layer": -0.74}, "r2SCAN": {"vacuum_step_hafnia_less_silica_eV": -1.281, "slab_gap_eV": 3.424, "highest_filled_state_shares": {"Si": 0.0, "O": 0.88, "Hf": 0.0, "Ba": 0.11, "Gd": 0.0}, "lowest_empty_state_shares": {"Si": 0.1, "O": 0.35, "Hf": 0.11, "Ba": 0.09, "Gd": 0.35}, "threshold_shift_V": -0.112, "largest_force_left_eV_per_angstrom": 0.108, "dopants": {"Ba": {"effective_coordination_number": 4.67, "oxygen_bond_angstrom": 2.654, "share_of_its_oxygens_on_Si": 0.47, "share_of_its_oxygens_on_Hf": 0.58}, "Gd": {"effective_coordination_number": 5.69, "oxygen_bond_angstrom": 2.275, "share_of_its_oxygens_on_Si": 0.1, "share_of_its_oxygens_on_Hf": 0.9}}, "Si_O_Si_bridges": 45, "oxygens_on_one_Si": 7, "O_O_bonds": 0}, "structure_from_the_learned_potentials": {"cell_angstrom": [10.5, 10.5, 29.0], "elements": "Si O O O O O O O O O Si Si O Si O O O O O Si O O Si Si Si O O Si O O O O O Si Si Si Si O O O Si O Si O O Si O Si O O O O O O O Si Si O O Si O Si Si O O Si O O O O O Si Hf Hf O Hf Hf O O O Hf O Hf O O O O O O O O O O O Hf Hf O O O O O O O O O O O Hf O O O Hf O Hf Hf O Hf O O Hf O Hf Hf O O Hf O O Hf O O Hf Hf O Hf O O O Hf O Hf O O Hf O Ba O O Ba O O Ba Gd O Ba O Ba O Ba Gd O", "tags": "01001000000011111010000110011010001111010101011010101011001001100001111011121212221222222221112211222112122112121211121212221112211121211112122111111111111111111", "positions_angstrom": [[1.001, 0.464, 6.0], [0.657, 9.304, 9.878], [0.733, 9.462, 5.374], [10.414, 1.648, 5.659], [0.842, 5.992, 12.112], [9.079, 9.995, 8.337], [3.467, 5.588, 7.212], [7.79, 6.24, 5.012], [2.524, 7.428, 5.387], [0.857, 7.606, 7.325], [3.625, 1.691, 6.464], [9.263, 5.832, 5.595], [9.164, 1.751, 12.027], [5.169, 0.05, 11.671], [6.538, 0.981, 11.89], [7.203, 3.616, 12.01], [6.733, 6.604, 11.599], [1.061, 4.887, 7.562], [1.407, 1.632, 12.081], [0.24, 6.236, 7.955], [2.949, 3.075, 6.95], [9.174, 3.035, 7.692], [0.988, 7.881, 5.723], [7.174, 5.035, 11.007], [2.914, 2.018, 12.674], [4.939, 6.402, 5.064], [7.831, 2.153, 5.634], [0.089, 2.118, 11.181], [0.079, 6.132, 9.582], [4.55, 7.909, 7.144], [4.944, 2.327, 9.557], [6.599, 3.22, 7.692], [0.977, 0.293, 7.606], [2.572, 4.368, 7.825], [7.654, 2.152, 11.447], [0.085, 10.416, 8.926], [10.344, 5.341, 11.03], [7.429, 8.981, 10.209], [10.41, 6.859, 5.002], [5.481, 8.936, 11.921], [3.802, 6.824, 6.179], [7.835, 2.236, 9.847], [9.294, 2.764, 6.068], [7.796, 4.772, 9.478], [5.089, 1.95, 5.796], [6.288, 7.959, 10.812], [3.067, 4.165, 9.369], [7.906, 3.385, 8.669], [0.155, 3.71, 10.905], [3.947, 0.714, 7.697], [3.943, 0.664, 12.604], [9.305, 6.053, 7.219], [0.04, 1.326, 9.796], [6.349, 5.993, 7.174], [2.753, 2.556, 14.203], [4.32, 3.639, 10.298], [7.565, 9.588, 8.668], [6.233, 4.165, 5.237], [8.815, 5.468, 11.594], [6.339, 5.727, 5.567], [6.504, 0.295, 8.442], [5.026, 0.846, 8.892], [0.602, 8.147, 15.258], [2.498, 0.951, 5.552], [7.126, 8.416, 7.649], [6.422, 2.822, 6.105], [9.533, 4.225, 5.342], [5.488, 4.697, 10.584], [5.538, 7.399, 9.476], [3.623, 3.153, 11.73], [4.586, 10.436, 10.164], [5.906, 7.376, 7.879], [2.08, 2.932, 19.85], [8.824, 2.978, 19.955], [0.009, 1.277, 16.436], [8.921, 7.007, 23.569], [5.419, 8.103, 19.788], [1.918, 8.261, 21.985], [6.919, 8.378, 14.862], [1.921, 0.286, 22.179], [3.67, 9.673, 22.468], [5.42, 8.261, 21.987], [7.141, 5.528, 18.268], [0.174, 5.857, 23.992], [3.67, 3.05, 23.94], [8.921, 5.534, 22.183], [0.17, 8.297, 23.941], [5.419, 3.011, 21.983], [7.166, 3.049, 23.939], [7.17, 8.3, 23.944], [3.672, 0.61, 23.993], [7.268, 1.28, 16.747], [3.656, 4.254, 20.355], [8.773, 9.45, 18.228], [3.671, 4.422, 22.468], [0.17, 9.672, 22.471], [0.055, 6.828, 19.729], [0.297, 4.102, 16.451], [0.171, 3.049, 23.938], [7.17, 0.61, 23.998], [1.921, 3.012, 21.983], [7.169, 9.473, 20.301], [7.159, 4.258, 20.301], [3.671, 5.859, 23.996], [5.497, 6.811, 18.004], [8.92, 8.261, 21.987], [5.422, 0.286, 22.179], [0.149, 10.377, 18.044], [3.851, 5.378, 16.18], [5.419, 5.536, 22.18], [2.136, 7.979, 14.763], [7.17, 9.672, 22.473], [6.919, 1.773, 19.74], [1.922, 7.006, 23.567], [5.384, 3.074, 19.941], [3.689, 6.951, 19.79], [7.253, 0.24, 18.504], [8.92, 0.285, 22.184], [1.871, 6.496, 18.079], [5.421, 1.757, 23.567], [7.141, 6.929, 19.946], [8.92, 1.758, 23.568], [5.42, 7.007, 23.569], [7.169, 5.86, 23.993], [3.703, 9.432, 20.348], [3.496, 0.169, 18.617], [3.881, 1.717, 19.847], [0.171, 0.61, 23.994], [1.922, 1.759, 23.566], [0.137, 9.403, 20.167], [2.026, 9.291, 18.3], [1.842, 7.906, 19.78], [7.169, 4.423, 22.468], [0.232, 3.703, 20.313], [0.172, 4.423, 22.468], [1.583, 1.312, 18.699], [7.434, 4.596, 16.384], [8.723, 6.796, 17.924], [8.876, 8.033, 19.756], [1.923, 5.537, 22.176], [0.001, 5.794, 17.681], [3.666, 8.3, 23.938], [8.92, 3.011, 21.984], [3.693, 5.506, 18.145], [8.982, 4.289, 18.459], [8.447, 10.2, 14.699], [0.089, 6.66, 15.83], [9.236, 1.463, 18.73], [5.305, 3.114, 15.82], [2.477, 3.792, 18.099], [0.227, 9.215, 16.407], [8.266, 6.443, 14.222], [8.952, 2.858, 16.781], [5.414, 4.15, 18.264], [4.709, 8.24, 15.823], [3.681, 1.122, 16.868], [1.918, 5.309, 14.376], [10.144, 8.446, 13.963], [1.481, 8.535, 11.932], [1.863, 2.35, 16.452], [5.402, 9.696, 18.313]]}, "structure_after_r2SCAN": {"cell_angstrom": [10.5, 10.5, 29.0], "elements": "Si O O O O O O O O O Si Si O Si O O O O O Si O O Si Si Si O O Si O O O O O Si Si Si Si O O O Si O Si O O Si O Si O O O O O O O Si Si O O Si O Si Si O O Si O O O O O Si Hf Hf O Hf Hf O O O Hf O Hf O O O O O O O O O O O Hf Hf O O O O O O O O O O O Hf O O O Hf O Hf Hf O Hf O O Hf O Hf Hf O O Hf O O Hf O O Hf Hf O Hf O O O Hf O Hf O O Hf O Ba O O Ba O O Ba Gd O Ba O Ba O Ba Gd O", "tags": "01001000000011111010000110011010001111010101011010101011001001100001111011121212221222222221112211222112122112121211121212221112211121211112122111111111111111111", "positions_angstrom": [[1.001, 0.464, 6.0], [0.704, 9.212, 9.795], [0.733, 9.462, 5.374], [10.414, 1.648, 5.659], [0.952, 5.781, 12.033], [9.079, 9.995, 8.337], [3.467, 5.588, 7.212], [7.79, 6.24, 5.012], [2.524, 7.428, 5.387], [0.857, 7.606, 7.325], [3.625, 1.691, 6.464], [9.263, 5.832, 5.595], [9.195, 1.757, 12.021], [5.223, -0.021, 11.611], [6.563, 0.947, 11.839], [7.206, 3.576, 12.015], [6.805, 6.566, 11.572], [1.061, 4.887, 7.562], [1.437, 1.657, 12.03], [0.24, 6.236, 7.955], [2.949, 3.075, 6.95], [9.174, 3.035, 7.692], [0.988, 7.881, 5.723], [7.22, 5.007, 11.008], [3.004, 1.931, 12.49], [4.939, 6.402, 5.064], [7.831, 2.153, 5.634], [0.112, 2.077, 11.124], [0.105, 6.142, 9.575], [4.55, 7.909, 7.144], [4.983, 2.314, 9.493], [6.599, 3.22, 7.692], [0.977, 0.293, 7.606], [2.572, 4.368, 7.825], [7.675, 2.127, 11.427], [0.096, 10.347, 8.907], [10.396, 5.246, 10.964], [7.461, 8.969, 10.205], [10.41, 6.859, 5.002], [5.516, 8.878, 11.902], [3.802, 6.824, 6.179], [7.849, 2.23, 9.835], [9.294, 2.764, 6.068], [7.795, 4.773, 9.459], [5.089, 1.95, 5.796], [6.354, 7.919, 10.808], [3.106, 4.207, 9.346], [7.906, 3.385, 8.669], [0.139, 3.631, 10.713], [3.947, 0.714, 7.697], [3.956, 0.563, 12.464], [9.305, 6.053, 7.219], [0.02, 1.22, 9.799], [6.349, 5.993, 7.174], [3.1, 2.532, 13.959], [4.375, 3.633, 10.208], [7.565, 9.588, 8.668], [6.233, 4.165, 5.237], [8.876, 5.374, 11.545], [6.339, 5.727, 5.567], [6.504, 0.295, 8.442], [5.035, 0.827, 8.867], [1.317, 8.046, 14.727], [2.498, 0.951, 5.552], [7.126, 8.416, 7.649], [6.422, 2.822, 6.105], [9.533, 4.225, 5.342], [5.52, 4.685, 10.576], [5.547, 7.392, 9.483], [3.655, 3.091, 11.569], [4.63, 10.369, 10.109], [5.906, 7.376, 7.879], [2.816, 2.785, 19.281], [9.535, 2.821, 19.357], [0.624, 1.114, 15.92], [9.654, 6.822, 22.953], [6.144, 7.954, 19.194], [2.65, 8.076, 21.368], [7.576, 8.399, 14.389], [2.654, 0.101, 21.563], [4.403, 9.488, 21.852], [6.153, 8.076, 21.37], [7.834, 5.381, 17.726], [0.906, 5.672, 23.376], [4.403, 2.865, 23.324], [9.653, 5.349, 21.567], [0.903, 8.111, 23.325], [6.152, 2.825, 21.367], [7.899, 2.864, 23.323], [7.902, 8.114, 23.328], [4.404, 0.425, 23.377], [7.926, 1.14, 16.18], [4.395, 4.095, 19.776], [9.484, 9.295, 17.633], [4.403, 4.237, 21.852], [0.903, 9.486, 21.855], [0.759, 6.695, 19.123], [0.978, 4.004, 15.946], [0.904, 2.863, 23.321], [7.902, 0.424, 23.382], [2.654, 2.826, 21.367], [7.901, 9.31, 19.7], [7.867, 4.091, 19.717], [4.404, 5.674, 23.379], [6.218, 6.681, 17.449], [9.652, 8.076, 21.37], [6.155, 0.1, 21.563], [0.845, 10.224, 17.516], [4.597, 5.291, 15.633], [6.152, 5.351, 21.564], [2.826, 7.867, 14.166], [7.903, 9.487, 21.857], [7.619, 1.634, 19.1], [2.655, 6.821, 22.95], [6.105, 2.916, 19.348], [4.419, 6.808, 19.207], [7.962, 0.086, 17.902], [9.652, 0.1, 21.568], [2.598, 6.343, 17.529], [6.154, 1.572, 22.951], [7.863, 6.775, 19.371], [9.653, 1.572, 22.952], [6.153, 6.822, 22.953], [7.902, 5.675, 23.377], [4.434, 9.265, 19.762], [4.218, 0.017, 18.055], [4.601, 1.579, 19.251], [0.904, 0.424, 23.378], [2.654, 1.573, 22.95], [0.85, 9.241, 19.577], [2.762, 9.144, 17.74], [2.578, 7.747, 19.177], [7.902, 4.237, 21.852], [0.95, 3.551, 19.702], [0.904, 4.237, 21.851], [2.28, 1.149, 18.191], [8.079, 4.492, 15.836], [9.412, 6.642, 17.337], [9.575, 7.879, 19.155], [2.656, 5.351, 21.56], [0.705, 5.659, 17.159], [4.399, 8.115, 23.322], [9.652, 2.826, 21.368], [4.425, 5.384, 17.584], [9.652, 4.146, 17.888], [9.189, 10.148, 14.183], [0.831, 6.576, 15.353], [9.931, 1.289, 18.185], [5.962, 2.992, 15.241], [3.205, 3.676, 17.566], [0.999, 9.109, 15.883], [8.918, 6.401, 14.027], [9.596, 2.742, 16.166], [6.12, 4.017, 17.691], [5.347, 8.211, 15.256], [4.395, 0.946, 16.324], [2.614, 5.205, 13.951], [10.826, 8.367, 13.472], [1.985, 8.125, 11.439], [2.487, 2.201, 16.026], [6.116, 9.559, 17.752]]}, "run_times": ["melt and quench of 2 cells with the learned potential PET-MAD, 64 runs (161 atoms): 1,948 to 7,378 s each on 4 vCPUs (AMD EPYC, Intel Xeon).", "r²SCAN relaxation in VASP, 126 runs (161 atoms): 1,208 to 7,001 s each on 16 vCPUs (AMD EPYC, Intel Xeon).", "HSE06 single point in VASP, 4 runs (161 atoms): 1,937 to 2,268 s each on 16 vCPUs (AMD EPYC)."]}